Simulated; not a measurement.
{"material": "amorphous La₀.₇Al₀.₃O₁.₅ on SiGe₃", "family": "amorphous insulators on silicon, germanium and other cubic channels", "design": {"channel": "SiGe3", "host": "La", "guest": "Al", "share": 0.3, "nitrogen": 0}, "what": "one periodic stack of amorphous La₀.₇Al₀.₃O₁.₅ and SiGe₃(001), with two interfaces", "formula": "Al14La32Ge64O85Si24", "method": "A stack is periodic, with two abrupt interfaces on SiGe₃(001), and has no native oxide, interlayer, hydrogen or fixed charge. The insulator has just enough extra anions to take the electrons of the faces' cut bonds. The channel is an unstrained, ordered cell of eight atoms, and not a random alloy. The insulator was melted and quenched between the faces by the learned potential PET-MAD, with every mass set to 25 u, under restraints that keep the channel whole, its back bonds free of anions, the anions apart and the film unpolarised. Then r²SCAN relaxed it for up to about eight steps at one k-point, with the channel's inner planes held, and lined up the two sides by the potentials at their atoms. The insulator's edges are medians over 6 cells of the glass alone, which PET-MAD quenched and r²SCAN relaxed. They are from PBE0 with 1/ε∞ of exact exchange, in one snapshot of PET-MAD's zero-point and 300 K vibrations. The channel's edges are HSE06's at r²SCAN's lattice, with the valence edge raised as spin–orbit coupling raises r²SCAN's. The code is our DFT code, but for the channel's lattice and spin–orbit shift and the glass's ε∞, which are VASP's.", "check_against_measurements": {"summary": "This method failed its check, against internal photoemission from one group on 12 channels and photoemission from seven groups on silicon. Between channels, a change in the insulator's conduction edge over the channel's valence edge was 0.68 eV off (root mean square), where 0.5 was allowed and predicting no change gives 0.70. A change of insulator was 0.69 eV off for electrons, against 0.64, and 0.87 for holes, against 0.92. Without silica, both were about twice as far off as predicting no change. Against internal photoemission, the conduction edges of insulators other than silica lay 0.5 eV too low on silicon, on average, and 0.5 eV too high on germanium. Barriers for holes were 0.7 eV too high on average, and Al₂O₃'s and HfO₂'s on silicon 0.9 to 2.3 eV too high. Nine of the alloy channels weren't compared, SiGe among them. The channel's gap, which the barrier for electrons subtracts, is unchecked, as are the density, the permittivity and the bonds.", "properties": {}}, "caveats": ["The potential feels no long-range field, and it sets where the ions near the interface end up, and so the interface's dipole. Melting eight pairs again in r²SCAN moved their mean barriers by up to 0.7 eV, and the standard errors leave that out.", "A stack has a gap if r²SCAN gives it over 0.3 eV at its one k-point. The others are averaged in, and the mean is unsound if they are the majority.", "By our own rule, a cell is partly crystallised if its cations' strongest Bragg peak is over half a perfect crystal's. Glassy ones have 0.15 to 0.4 of it, and some lie between.", "The hybrid's gaps of these glasses can miss those of real films by about 2 eV either way. Silica's is 9.9 eV against a measured 8.9 (Afanas'ev and Stesmans, 2000)."], "this_stack": {"electron_barrier_ev": 2.744, "hole_barrier_ev": 1.945, "r2scan_gap_at_one_k_point_ev": 0.283}, "mean_of_all_stacks": {"electron_barrier_ev": 2.613, "hole_barrier_ev": 2.075, "percent_with_a_gap": 80.0}, "partly_crystallised": false, "strongest_bragg_peak_of_the_cations": 0.227, "mean_atom_of_the_channel_faces": {"bonds_to_insulator_anions": 1.938, "bonds_to_insulator_cations": 0.0, "bonds_along_the_face": 0.0, "share_with_under_four_bonds": 0.062}, "largest_force_left_ev_angstrom": 0.789, "quench_ps": 13.8, "structure_from_learned_potential": {"lattice_angstrom": [[11.229, 0.0, 0.0], [0.0, 11.229, 0.0], [0.0, 0.0, 32.057]], "sites_fractional": [["Ge", 0.0324, 0.0031, 0.4387], ["Ge", 0.2336, 0.2344, 0.4434], ["Ge", 0.0303, 0.517, 0.4375], ["Ge", 0.2437, 0.7374, 0.4343], ["Ge", 0.5102, 0.0255, 0.4307], ["Ge", 0.7415, 0.2429, 0.4384], ["Ge", 0.5074, 0.5083, 0.4349], ["Ge", 0.7173, 0.7255, 0.4413], ["Ge", 0.3602, 0.1319, 0.3911], ["Ge", 0.372, 0.6181, 0.3905], ["Ge", 0.8799, 0.1155, 0.3971], ["Ge", 0.871, 0.6224, 0.3971], ["Si", 0.1337, 0.3712, 0.3939], ["Si", 0.1334, 0.8747, 0.391], ["Si", 0.634, 0.3816, 0.3926], ["Si", 0.6256, 0.873, 0.3944], ["Si", 0.2495, 0.9986, 0.3487], ["Si", 0.2473, 0.495, 0.3495], ["Si", 0.7501, 0.9976, 0.3522], ["Si", 0.7536, 0.5022, 0.3504], ["Ge", 0.9989, 0.2504, 0.3525], ["Ge", 0.9975, 0.7507, 0.352], ["Ge", 0.5019, 0.255, 0.3511], ["Ge", 0.4996, 0.7515, 0.3508], ["Ge", 0.1264, 0.1236, 0.3065], ["Ge", 0.3736, 0.3764, 0.3065], ["Ge", 0.1264, 0.6236, 0.3065], ["Ge", 0.3736, 0.8764, 0.3065], ["Ge", 0.6264, 0.1236, 0.3065], ["Ge", 0.8736, 0.3764, 0.3065], ["Ge", 0.6264, 0.6236, 0.3065], ["Ge", 0.8736, 0.8764, 0.3065], ["Ge", 0.0014, 0.9986, 0.2617], ["Ge", 0.2486, 0.2514, 0.2617], ["Ge", 0.0014, 0.4986, 0.2617], ["Ge", 0.2486, 0.7514, 0.2617], ["Ge", 0.5014, 0.9986, 0.2617], ["Ge", 0.7486, 0.2514, 0.2617], ["Ge", 0.5014, 0.4986, 0.2617], ["Ge", 0.7486, 0.7514, 0.2617], ["Ge", 0.3736, 0.1236, 0.218], ["Ge", 0.3736, 0.6236, 0.218], ["Ge", 0.8736, 0.1236, 0.218], ["Ge", 0.8736, 0.6236, 0.218], ["Si", 0.1264, 0.3764, 0.2179], ["Si", 0.1264, 0.8764, 0.2179], ["Si", 0.6264, 0.3764, 0.2179], ["Si", 0.6264, 0.8764, 0.2179], ["Si", 0.2486, 0.9986, 0.1751], ["Si", 0.2486, 0.4986, 0.1751], ["Si", 0.7486, 0.9986, 0.1751], ["Si", 0.7486, 0.4986, 0.1751], ["Ge", 0.0014, 0.2514, 0.1751], ["Ge", 0.0014, 0.7514, 0.1751], ["Ge", 0.5014, 0.2514, 0.1751], ["Ge", 0.5014, 0.7514, 0.1751], ["Ge", 0.1264, 0.1236, 0.1314], ["Ge", 0.3736, 0.3764, 0.1314], ["Ge", 0.1264, 0.6236, 0.1314], ["Ge", 0.3736, 0.8764, 0.1314], ["Ge", 0.6264, 0.1236, 0.1314], ["Ge", 0.8736, 0.3764, 0.1314], ["Ge", 0.6264, 0.6236, 0.1314], ["Ge", 0.8736, 0.8764, 0.1314], ["Ge", 0.0044, 0.9992, 0.0857], ["Ge", 0.2458, 0.251, 0.0858], ["Ge", 0.0038, 0.4993, 0.0873], ["Ge", 0.25, 0.7506, 0.0852], ["Ge", 0.5013, 0.0006, 0.0862], ["Ge", 0.747, 0.251, 0.0861], ["Ge", 0.5069, 0.499, 0.0854], ["Ge", 0.7438, 0.7527, 0.0867], ["Ge", 0.3699, 0.1204, 0.0425], ["Ge", 0.3845, 0.6291, 0.0421], ["Ge", 0.8782, 0.1287, 0.044], ["Ge", 0.8668, 0.6176, 0.0466], ["Si", 0.1272, 0.3813, 0.0423], ["Si", 0.129, 0.8766, 0.0406], ["Si", 0.6315, 0.3765, 0.0403], ["Si", 0.6319, 0.8859, 0.0422], ["Si", 0.2726, 0.9816, 0.9964], ["Si", 0.2786, 0.4848, 0.0032], ["Si", 0.7774, 0.9869, 0.0006], ["Si", 0.7761, 0.4825, 0.9984], ["Ge", 0.9933, 0.2651, 0.9988], ["Ge", 0.9721, 0.7591, 0.0037], ["Ge", 0.4812, 0.2634, 0.0005], ["Ge", 0.4948, 0.7778, 0.9972], ["O", 0.8733, 0.3823, 0.9833], ["O", 0.5326, 0.7812, 0.8407], ["O", 0.0974, 0.2951, 0.6771], ["O", 0.3378, 0.3535, 0.7826], ["O", 0.1418, 0.0687, 0.5684], ["O", 0.6104, 0.1491, 0.4385], ["Al", 0.094, 0.4126, 0.7131], ["O", 0.2558, 0.6021, 0.638], ["O", 0.9518, 0.1499, 0.7288], ["O", 0.9027, 0.8531, 0.5667], ["La", 0.6555, 0.1289, 0.8063], ["O", 0.8076, 0.3001, 0.796], ["O", 0.1019, 0.4048, 0.5776], ["O", 0.7739, 0.779, 0.4881], ["O", 0.4336, 0.1672, 0.8664], ["O", 0.7416, 0.3533, 0.8811], ["O", 0.4722, 0.0235, 0.4837], ["La", 0.7194, 0.7783, 0.8145], ["O", 0.2285, 0.1162, 0.7144], ["Al", 0.5676, 0.0734, 0.7086], ["O", 0.6568, 0.3001, 0.6382], ["O", 0.173, 0.542, 0.7295], ["O", 0.1162, 0.1281, 0.456], ["O", 0.4979, 0.561, 0.6175], ["La", 0.9263, 0.3059, 0.9058], ["O", 0.786, 0.5568, 0.8238], ["O", 0.3224, 0.2549, 0.5441], ["Al", 0.5388, 0.8069, 0.679], ["O", 0.0246, 0.8353, 0.8847], ["La", 0.1958, 0.4809, 0.8065], ["O", 0.9841, 0.9238, 0.4821], ["Al", 0.2105, 0.4747, 0.9134], ["O", 0.8741, 0.8814, 0.9865], ["O", 0.2435, 0.5537, 0.9607], ["La", 0.1915, 0.7305, 0.7003], ["La", 0.9994, 0.5467, 0.6228], ["O", 0.584, 0.3791, 0.818], ["O", 0.1832, 0.1406, 0.8319], ["O", 0.7231, 0.9662, 0.773], ["O", 0.3687, 0.8752, 0.9825], ["La", 0.0387, 0.223, 0.6058], ["O", 0.9738, 0.9716, 0.7881], ["La", 0.4633, 0.3289, 0.6254], ["O", 0.4976, 0.2145, 0.95], ["O", 0.8848, 0.3674, 0.6239], ["O", 0.1059, 0.6729, 0.569], ["La", 0.7994, 0.3215, 0.6888], ["O", 0.6634, 0.9277, 0.5581], ["Al", 0.7359, 0.407, 0.8291], ["Al", 0.0802, 0.1492, 0.6975], ["Al", 0.4022, 0.5785, 0.6598], ["O", 0.5236, 0.9226, 0.7152], ["O", 0.5639, 0.6886, 0.5479], ["Al", 0.286, 0.1271, 0.5738], ["O", 0.7679, 0.7349, 0.8931], ["O", 0.3684, 0.6062, 0.7989], ["La", 0.077, 0.8982, 0.6065], ["O", 0.3988, 0.0167, 0.5757], ["La", 0.1151, 0.8647, 0.8178], ["O", 0.5515, 0.7547, 0.9464], ["La", 0.824, 0.0042, 0.5239], ["La", 0.7102, 0.7455, 0.5923], ["La", 0.2076, 0.4236, 0.5206], ["Al", 0.2539, 0.6547, 0.5856], ["La", 0.9532, 0.6193, 0.8765], ["O", 0.687, 0.9808, 0.8602], ["O", 0.2182, 0.0263, 0.9527], ["Al", 0.7079, 0.6558, 0.7216], ["O", 0.5662, 0.5565, 0.8963], ["La", 0.9894, 0.1884, 0.8014], ["O", 0.174, 0.6072, 0.886], ["Al", 0.4924, 0.5579, 0.5625], ["La", 0.9162, 0.5376, 0.7674], ["La", 0.3386, 0.1542, 0.7812], ["La", 0.7514, 0.3475, 0.5684], ["La", 0.5025, 0.2462, 0.5061], ["O", 0.5846, 0.1985, 0.5673], ["O", 0.303, 0.8396, 0.8752], ["O", 0.7459, 0.2623, 0.4926], ["O", 0.5412, 0.1751, 0.7492], ["La", 0.8627, 0.9515, 0.7248], ["O", 0.3207, 0.7963, 0.4757], ["O", 0.0316, 0.6672, 0.8112], ["O", 0.7134, 0.0808, 0.6874], ["O", 0.9993, 0.4773, 0.4892], ["La", 0.1799, 0.7892, 0.9288], ["O", 0.6782, 0.7343, 0.6748], ["Al", 0.3812, 0.9048, 0.6139], ["O", 0.0111, 0.6918, 0.9567], ["O", 0.3297, 0.4218, 0.8828], ["La", 0.9571, 0.6965, 0.5189], ["O", 0.7206, 0.4982, 0.7236], ["O", 0.2336, 0.838, 0.7595], ["O", 0.9579, 0.4801, 0.6966], ["O", 0.5583, 0.4208, 0.5534], ["O", 0.4682, 0.1196, 0.6676], ["O", 0.0668, 0.3596, 0.7647], ["O", 0.735, 0.0428, 0.9576], ["O", 0.2797, 0.1885, 0.6254], ["La", 0.4868, 0.9591, 0.8781], ["O", 0.8401, 0.1435, 0.5769], ["La", 0.4029, 0.641, 0.8675], ["O", 0.4288, 0.4288, 0.4726], ["La", 0.645, 0.07, 0.6136], ["O", 0.4187, 0.7086, 0.691], ["O", 0.3141, 0.7972, 0.5829], ["O", 0.8307, 0.7249, 0.7473], ["O", 0.1321, 0.3447, 0.9236], ["O", 0.6034, 0.6218, 0.4568], ["La", 0.4973, 0.466, 0.7582], ["Al", 0.3114, 0.0912, 0.6678], ["Al", 0.6602, 0.6549, 0.9225], ["O", 0.336, 0.561, 0.5523], ["O", 0.4273, 0.4449, 0.6865], ["O", 0.1304, 0.6383, 0.4561], ["O", 0.7288, 0.5631, 0.9611], ["O", 0.8481, 0.595, 0.5731], ["O", 0.0041, 0.4255, 0.8519], ["O", 0.5954, 0.6828, 0.7593], ["La", 0.4585, 0.8531, 0.5242], ["O", 0.371, 0.3796, 0.9908], ["O", 0.0342, 0.0569, 0.6554], ["La", 0.5321, 0.347, 0.8922], ["O", 0.5268, 0.8683, 0.6288], ["La", 0.4346, 0.8138, 0.7727], ["O", 0.9359, 0.1274, 0.8757], ["La", 0.2492, 0.188, 0.8969], ["La", 0.849, 0.9537, 0.9025], ["O", 0.4596, 0.9981, 0.8077], ["O", 0.2798, 0.9411, 0.6527], ["O", 0.034, 0.7534, 0.6562]]}, "structure_after_r2scan": {"lattice_angstrom": [[11.229, 0.0, 0.0], [0.0, 11.229, 0.0], [0.0, 0.0, 32.057]], "sites_fractional": [["Ge", 0.0228, 0.0121, 0.4388], ["Ge", 0.2351, 0.2335, 0.4437], ["Ge", 0.0286, 0.5119, 0.4364], ["Ge", 0.2332, 0.7344, 0.4344], ["Ge", 0.5132, 0.0205, 0.4309], ["Ge", 0.7333, 0.248, 0.4388], ["Ge", 0.5074, 0.5066, 0.4348], ["Ge", 0.7163, 0.7254, 0.4398], ["Ge", 0.3615, 0.1291, 0.3913], ["Ge", 0.3691, 0.6187, 0.3904], ["Ge", 0.8752, 0.1249, 0.3955], ["Ge", 0.8705, 0.6203, 0.3964], ["Si", 0.1352, 0.3694, 0.3927], ["Si", 0.1263, 0.8777, 0.3915], ["Si", 0.6294, 0.3809, 0.3904], ["Si", 0.6266, 0.8727, 0.3928], ["Si", 0.2486, 0.9974, 0.3494], ["Si", 0.2468, 0.4949, 0.3492], ["Si", 0.7507, 0.9994, 0.3518], ["Si", 0.7526, 0.5011, 0.35], ["Ge", 0.0001, 0.2523, 0.3517], ["Ge", 0.9968, 0.7499, 0.352], ["Ge", 0.5003, 0.2516, 0.351], ["Ge", 0.4989, 0.7502, 0.3506], ["Ge", 0.1264, 0.1236, 0.3065], ["Ge", 0.3736, 0.3764, 0.3065], ["Ge", 0.1264, 0.6236, 0.3065], ["Ge", 0.3736, 0.8764, 0.3065], ["Ge", 0.6264, 0.1236, 0.3065], ["Ge", 0.8736, 0.3764, 0.3065], ["Ge", 0.6264, 0.6236, 0.3065], ["Ge", 0.8736, 0.8764, 0.3065], ["Ge", 0.0014, 0.9986, 0.2617], ["Ge", 0.2486, 0.2514, 0.2617], ["Ge", 0.0014, 0.4986, 0.2617], ["Ge", 0.2486, 0.7514, 0.2617], ["Ge", 0.5014, 0.9986, 0.2617], ["Ge", 0.7486, 0.2514, 0.2617], ["Ge", 0.5014, 0.4986, 0.2617], ["Ge", 0.7486, 0.7514, 0.2617], ["Ge", 0.3736, 0.1236, 0.218], ["Ge", 0.3736, 0.6236, 0.218], ["Ge", 0.8736, 0.1236, 0.218], ["Ge", 0.8736, 0.6236, 0.218], ["Si", 0.1264, 0.3764, 0.2179], ["Si", 0.1264, 0.8764, 0.2179], ["Si", 0.6264, 0.3764, 0.2179], ["Si", 0.6264, 0.8764, 0.2179], ["Si", 0.2486, 0.9986, 0.1751], ["Si", 0.2486, 0.4986, 0.1751], ["Si", 0.7486, 0.9986, 0.1751], ["Si", 0.7486, 0.4986, 0.1751], ["Ge", 0.0014, 0.2514, 0.1751], ["Ge", 0.0014, 0.7514, 0.1751], ["Ge", 0.5014, 0.2514, 0.1751], ["Ge", 0.5014, 0.7514, 0.1751], ["Ge", 0.1264, 0.1236, 0.1314], ["Ge", 0.3736, 0.3764, 0.1314], ["Ge", 0.1264, 0.6236, 0.1314], ["Ge", 0.3736, 0.8764, 0.1314], ["Ge", 0.6264, 0.1236, 0.1314], ["Ge", 0.8736, 0.3764, 0.1314], ["Ge", 0.6264, 0.6236, 0.1314], ["Ge", 0.8736, 0.8764, 0.1314], ["Ge", 0.0069, 0.0005, 0.085], ["Ge", 0.2498, 0.2485, 0.0863], ["Ge", 0.0006, 0.5031, 0.0882], ["Ge", 0.2518, 0.7482, 0.0851], ["Ge", 0.4999, 0.0032, 0.0855], ["Ge", 0.7567, 0.2489, 0.0845], ["Ge", 0.5076, 0.5001, 0.0859], ["Ge", 0.7405, 0.7567, 0.087], ["Ge", 0.371, 0.1229, 0.0395], ["Ge", 0.3887, 0.631, 0.0405], ["Ge", 0.8976, 0.1363, 0.0378], ["Ge", 0.8624, 0.621, 0.047], ["Si", 0.1463, 0.3991, 0.0473], ["Si", 0.1303, 0.8738, 0.0408], ["Si", 0.6368, 0.3799, 0.0422], ["Si", 0.6361, 0.8953, 0.0408], ["Si", 0.2687, 0.9779, 0.9959], ["Si", 0.2889, 0.4838, 0.001], ["Si", 0.7871, 0.9951, 0.9979], ["Si", 0.7765, 0.4854, 0.9987], ["Ge", 0.0232, 0.3079, 0.9972], ["Ge", 0.9691, 0.7598, 0.0053], ["Ge", 0.4946, 0.2686, 0.0023], ["Ge", 0.4966, 0.7833, 0.9977], ["O", 0.8828, 0.3914, 0.9842], ["O", 0.5103, 0.7638, 0.8438], ["O", 0.0722, 0.2645, 0.6822], ["O", 0.3104, 0.3318, 0.7853], ["O", 0.1228, 0.0392, 0.5705], ["O", 0.611, 0.1441, 0.4411], ["Al", 0.0649, 0.3813, 0.7181], ["O", 0.2358, 0.5831, 0.6389], ["O", 0.936, 0.1092, 0.7334], ["O", 0.8806, 0.822, 0.5685], ["La", 0.6298, 0.1062, 0.8056], ["O", 0.7807, 0.2775, 0.7959], ["O", 0.0756, 0.3757, 0.5811], ["O", 0.7671, 0.7724, 0.4878], ["O", 0.387, 0.1405, 0.8805], ["O", 0.7048, 0.3091, 0.8781], ["O", 0.4743, 0.0009, 0.4829], ["La", 0.6999, 0.7664, 0.816], ["O", 0.209, 0.0853, 0.7145], ["Al", 0.5436, 0.0481, 0.7086], ["O", 0.6261, 0.2635, 0.6358], ["O", 0.1416, 0.5144, 0.7316], ["O", 0.1151, 0.1308, 0.4552], ["O", 0.4803, 0.5432, 0.62], ["La", 0.8746, 0.2823, 0.9106], ["O", 0.7709, 0.5238, 0.8285], ["O", 0.3038, 0.2281, 0.5461], ["Al", 0.5082, 0.7856, 0.6812], ["O", 0.0099, 0.8188, 0.8874], ["La", 0.17, 0.4606, 0.8103], ["O", 0.9583, 0.9422, 0.4802], ["Al", 0.1647, 0.4528, 0.915], ["O", 0.8738, 0.8808, 0.9853], ["O", 0.2297, 0.536, 0.959], ["La", 0.1684, 0.7036, 0.7034], ["La", 0.9786, 0.5173, 0.6273], ["O", 0.5518, 0.3643, 0.8188], ["O", 0.1547, 0.0912, 0.8262], ["O", 0.6827, 0.9395, 0.7705], ["O", 0.3694, 0.8772, 0.981], ["La", 0.0141, 0.1903, 0.6091], ["O", 0.9236, 0.9404, 0.799], ["La", 0.4306, 0.306, 0.6294], ["O", 0.5471, 0.2285, 0.9543], ["O", 0.8589, 0.3388, 0.6279], ["O", 0.0833, 0.6414, 0.5708], ["La", 0.7642, 0.3011, 0.6896], ["O", 0.6392, 0.8904, 0.5624], ["Al", 0.7048, 0.3806, 0.8288], ["Al", 0.059, 0.1161, 0.7], ["Al", 0.3801, 0.5578, 0.661], ["O", 0.4861, 0.9027, 0.7161], ["O", 0.5461, 0.6542, 0.5479], ["Al", 0.2645, 0.1008, 0.5752], ["O", 0.749, 0.7204, 0.8923], ["O", 0.3415, 0.5878, 0.8023], ["La", 0.0522, 0.8685, 0.6084], ["O", 0.3849, 0.9967, 0.578], ["La", 0.0929, 0.8492, 0.8195], ["O", 0.5473, 0.7482, 0.9472], ["La", 0.798, 0.9801, 0.5276], ["La", 0.6812, 0.7134, 0.5977], ["La", 0.1815, 0.3965, 0.5258], ["Al", 0.2328, 0.632, 0.5862], ["La", 0.9321, 0.6069, 0.8791], ["O", 0.6691, 0.9673, 0.8609], ["O", 0.2029, 0.0154, 0.9532], ["Al", 0.6775, 0.6373, 0.7241], ["O", 0.5413, 0.5375, 0.9014], ["La", 0.9599, 0.1582, 0.8034], ["O", 0.1538, 0.5924, 0.888], ["Al", 0.471, 0.5281, 0.5649], ["La", 0.8885, 0.5206, 0.768], ["La", 0.3134, 0.1343, 0.7785], ["La", 0.7339, 0.3197, 0.5697], ["La", 0.4851, 0.23, 0.5072], ["O", 0.6059, 0.1521, 0.5538], ["O", 0.2831, 0.8219, 0.8762], ["O", 0.7421, 0.285, 0.4908], ["O", 0.5193, 0.1552, 0.7474], ["La", 0.8329, 0.9239, 0.7252], ["O", 0.3132, 0.7869, 0.4755], ["O", 0.0069, 0.6422, 0.8136], ["O", 0.6882, 0.0456, 0.6863], ["O", 0.9953, 0.4647, 0.487], ["La", 0.166, 0.7743, 0.931], ["O", 0.6506, 0.7186, 0.6781], ["Al", 0.3562, 0.8776, 0.6131], ["O", 0.9989, 0.6799, 0.9599], ["O", 0.2736, 0.3779, 0.886], ["La", 0.9261, 0.6599, 0.5241], ["O", 0.6872, 0.4796, 0.7238], ["O", 0.2088, 0.8193, 0.7615], ["O", 0.9284, 0.4461, 0.7002], ["O", 0.5273, 0.3835, 0.5598], ["O", 0.4444, 0.0945, 0.6673], ["O", 0.0382, 0.3343, 0.7705], ["O", 0.7535, 0.0546, 0.9545], ["O", 0.2547, 0.1619, 0.6269], ["La", 0.4641, 0.9427, 0.8819], ["O", 0.8348, 0.1169, 0.5789], ["La", 0.3802, 0.6242, 0.8701], ["O", 0.4417, 0.4221, 0.4731], ["La", 0.6095, 0.0456, 0.6132], ["O", 0.3958, 0.6811, 0.6947], ["O", 0.2919, 0.774, 0.5802], ["O", 0.8041, 0.7047, 0.7481], ["O", 0.0908, 0.3254, 0.9457], ["O", 0.5993, 0.625, 0.4539], ["La", 0.4662, 0.4535, 0.7598], ["Al", 0.2888, 0.0609, 0.6678], ["Al", 0.643, 0.6394, 0.9224], ["O", 0.3149, 0.5322, 0.555], ["O", 0.3983, 0.4224, 0.6873], ["O", 0.1201, 0.6359, 0.4542], ["O", 0.7292, 0.5512, 0.9578], ["O", 0.8233, 0.5623, 0.5769], ["O", 0.0087, 0.4007, 0.8699], ["O", 0.5696, 0.6645, 0.7629], ["La", 0.4522, 0.83, 0.5254], ["O", 0.3784, 0.3773, 0.9877], ["O", 0.0115, 0.0239, 0.6586], ["La", 0.4914, 0.3247, 0.8933], ["O", 0.4982, 0.8379, 0.63], ["La", 0.4112, 0.8004, 0.7767], ["O", 0.9491, 0.1163, 0.8837], ["La", 0.1913, 0.1608, 0.8927], ["La", 0.8383, 0.9378, 0.8999], ["O", 0.4386, 0.991, 0.8116], ["O", 0.2561, 0.9123, 0.6522], ["O", 0.0096, 0.7242, 0.6598]]}, "definitions": "The barrier for holes is the channel's valence edge less the insulator's, and that for electrons is the insulator's conduction edge less the channel's. By our own rule, the glass's valence edge passes over one filled level for every 20 anions, which in oxides usually puts it 0.2 to 0.7 eV under the highest, and with nitrogen can put it further. Its conduction edge passes over up to as many empty levels that are spread over fewer than ten atoms.", "run_times": ["r²SCAN and HSE06 on the channel's crystal in our DFT code (8 atoms): 227 s on 16 vCPUs (AMD EPYC).", "melt, quench and vibrations of the glass with PET-MAD, 6 runs (100 atoms): 1,392 to 1,941 s each on 4 vCPUs (AMD EPYC).", "r²SCAN relaxation of the glass in our DFT code, 6 runs (100 atoms): 110 to 1,092 s each on 16 vCPUs (AMD EPYC, Intel Xeon).", "levels of the glass in our DFT code, once with HSE06 and twice with dielectric-dependent PBE0, 6 runs (100 atoms): 223 to 820 s each on 16 vCPUs (AMD EPYC, Intel Xeon).", "melt and quench of the insulator on the channel with PET-MAD, 10 runs (219 atoms): 623 to 1,328 s each on 16 vCPUs (AMD EPYC, Intel Xeon).", "r²SCAN relaxation of the stack in our DFT code, 10 runs (219 atoms): 292 to 923 s each on 16 vCPUs (AMD EPYC, Intel Xeon)."]}